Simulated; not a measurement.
{"guest": "Ge", "face": "Al₃Ta(110)", "about": "Ge in place of Ta, from the face inwards. That bears on whether it gathers at the face of a growing film of Al3Ta, or is buried in it. The face was cut from the crystal with a = 3.85, c = 8.55 Å, with Al outermost.", "method": "Plane-wave PAW DFT in VASP 6.6.1, with its usual datasets at 450 eV. rev-vdW-DF2 made the structures, from the proposals of the learned potential PET-MAD. RPBE, BEEF-vdW and r²SCAN+rVV10 are single points on those, with all lengths scaled to each one's own lattice. The face is an ideal one, in a small cell with no other defect, and energies are electronic unless they say otherwise. The slab is Al42Ta12, 10.8 Å thick with its lowest 18 atoms held, in a cell of 0.70 nm² by 24.4 Å. Its k-mesh is 3×3 for structures and 4×4 shifted for energies, which are extrapolated from a Gaussian smearing of 0.2 eV, and have a dipole correction. The slab's runs have no spin, and each state was tested for a magnet from one start in rev-vdW-DF2. Against rev-vdW-DF2's, lengths are +0.9% in RPBE, +0.2% in BEEF-vdW, -0.5% in r²SCAN+rVV10. The guest is counted from solid Ge, and the atom that it replaces from solid Ta, which needn't be in equilibrium with this compound.", "search": "One Ta atom was replaced in each of 2 of its planes. At each site, PET-MAD relaxed 32 starts up to 1.5 Å off the site, and DFT the lowest one or two that stayed within 2.4 Å of it and left the other atoms on theirs. Any structure in which whole planes of the film had slid was set aside, even if lower, since these values are for the unfaulted film. The guest may be lower between the atoms, on top of the face, or where a neighbour has filled the site, none of which is sought here, and nor is any barrier.", "known_errors": ["Our check against measurements, mostly quoted ones, had only lone atoms in pure metals, with no halogen and only two on a lattice site. It added the interstitials' zero-point energies. For the deepest H's energy against the enthalpy of solution in the bulk, in 14 cases (H), rev-vdW-DF2 was off by a mean 0.11 eV (24% of their mean size), and by 21% in the changes between them, which met our mark. The first figure is 42% in RPBE, 52% in BEEF-vdW and 23% in r²SCAN+rVV10. For the face's state against the deepest, beside the enthalpy of segregation, in 15 cases (C, S, Si and H), rev-vdW-DF2 was off by a mean 0.29 eV (23% of their mean size), and by 56% in the changes between them, which missed our mark. The first figure is 25% in RPBE, 25% in BEEF-vdW and 30% in r²SCAN+rVV10. Those on a lattice site were off by 0.70 eV (50%) and 0.75 eV (79%), against measurements that we had marked beforehand as weak.", "In random samples, the differences between a case's states and tops moved by a mean 0.01 eV (1% of their mean size) and at most 0.10 eV, in 174 cases, with two more k-points each way in rev-vdW-DF2. Lone atoms' formation energies then moved by a mean 0.01 eV (1% of their mean size) and at most 0.14 eV, in 171 cases. The Bader charges' grid wasn't tested.", "Our DFT code, a second code with its own datasets, differed on the energies between states and tops by a mean 0.02 eV (1% of their mean size) and at most 0.14 eV, in 122 cases, and in r²SCAN+rVV10 by a mean 0.02 eV (1% of their mean size) and at most 0.15 eV, in 122 cases. It didn't repeat the formation energies.", "On lattice sites, a larger slab moved those differences in rev-vdW-DF2 by a mean 0.11 eV (13% of their mean size) and at most 0.53 eV, in 18 cases, and the formation energies by a mean 0.09 eV (5% of their mean size) and at most 0.59 eV, in 20 cases.", "Between the atoms, a larger slab moved those differences in rev-vdW-DF2 by a mean 0.08 eV (4% of their mean size) and at most 0.37 eV, in 9 cases, and the formation energies by a mean 0.05 eV (4% of their mean size) and at most 0.20 eV, in 9 cases.", "With three times the starts, on the same potential, 1 of 119 states and 1 of 15 tops were new or over 0.05 eV lower."], "sites": [{"site_under_the_outermost_atoms_Å": 1.3, "the_guest_lies": "beside or over the vacancy, rather than in it", "formation_energy_eV": {"rev-vdW-DF2": 1.77, "RPBE": 1.85, "BEEF-vdW": 1.95, "r²SCAN+rVV10": 2.28, "range": "0.51 eV, 26% of their mean size", "signs": "agree"}, "energy_over_that_at_4.0_Å_eV": {"rev-vdW-DF2": -0.42, "RPBE": -0.41, "BEEF-vdW": -0.46, "r²SCAN+rVV10": -0.47, "range": "0.06 eV, 14% of their mean size", "signs": "agree"}, "in_rev-vdW-DF2": {"move_off_the_site_Å": 1.4, "height_over_the_clean_face's_outermost_atoms_Å": 0.14, "nearest_neighbours_Å": {"Al": [2.68, 2.68, 2.68, 2.68, 2.88, 2.89]}, "bader_charge_e": -1.04, "largest_move_of_a_film_atom_Å": 0.21, "it_and_its_neighbours_Å": "Ge 0.00 0.00 0.14; Al 2.29 1.39 0.13; Al 2.29 -1.39 0.13; Al -2.30 1.39 0.13; Al -2.30 -1.39 0.13; Al 0.00 2.60 -1.12; Al 0.00 -2.60 -1.12"}}, {"site_under_the_outermost_atoms_Å": 4.0, "the_guest_lies": "beside or over the vacancy, rather than in it", "formation_energy_eV": {"rev-vdW-DF2": 2.19, "RPBE": 2.25, "BEEF-vdW": 2.41, "r²SCAN+rVV10": 2.76, "range": "0.57 eV, 24% of their mean size", "signs": "agree"}, "in_rev-vdW-DF2": {"move_off_the_site_Å": 1.08, "height_over_the_clean_face's_outermost_atoms_Å": -2.9, "nearest_neighbours_Å": {"Al": [2.62, 2.65, 2.65, 2.65, 2.65, 2.87, 2.87], "Ta": [3.12, 3.12]}, "bader_charge_e": -1.32, "largest_move_of_a_film_atom_Å": 0.77, "it_and_its_neighbours_Å": "Ge 0.00 0.00 -2.90; Al 0.00 0.00 -0.28; Al -2.22 -1.41 -2.56; Al 2.22 -1.41 -2.56; Al -2.22 1.42 -2.56; Al 2.22 1.41 -2.56; Al 0.00 -2.67 -3.95; Al 0.00 2.67 -3.95; Ta 0.00 -2.64 -1.23; Ta 0.00 2.64 -1.23"}}], "run_times": ["rev-vdW-DF2 single points on a crystal at several volumes in VASP, 3 runs (1 to 4 atoms): 398 to 756 s each on 16 vCPUs (AMD EPYC).", "RPBE single points on a crystal at several volumes in VASP, 3 runs (1 to 4 atoms): 25 to 73 s each on 16 vCPUs (AMD EPYC).", "BEEF-vdW single points on a crystal at several volumes in VASP, 3 runs (1 to 4 atoms): 386 to 571 s each on 16 vCPUs (AMD EPYC).", "r²SCAN+rVV10 single points on a crystal at several volumes in VASP, 3 runs (1 to 4 atoms): 97 to 232 s each on 16 vCPUs (AMD EPYC).", "a search with the learned potential PET-MAD, 3 runs (54 atoms): 43 to 63 s each on 16 vCPUs (AMD EPYC).", "rev-vdW-DF2 relaxation of a slab in VASP, with the learned potential PET-MAD choosing the steps, 4 runs (54 atoms): 358 to 751 s each on 16 vCPUs (AMD EPYC, Intel Xeon).", "rev-vdW-DF2 single point on a slab in VASP, with Bader's charges by critic2, 3 runs (54 atoms): 290 to 623 s each on 16 vCPUs (AMD EPYC).", "RPBE, BEEF-vdW and r²SCAN+rVV10 single points on a slab in VASP, 3 runs (54 atoms): 1,260 to 4,290 s each on 16 vCPUs (AMD EPYC, Intel Xeon).", "rev-vdW-DF2 test for spin in VASP, 3 runs (54 atoms): 760 to 944 s each on 16 vCPUs (AMD EPYC)."]}